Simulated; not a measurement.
{"formula": "Ag2CdGeS4", "space_group": "I-42m", "property": "Seebeck coefficient against doping and temperature", "of": {"carriers": "holes"}, "method": {"name": "Boltzmann equation at a constant relaxation time, on r²SCAN's bands with spin–orbit coupling", "program": "The DFT code and BoltzTraP2 26.3.1", "known_error": "In our tests on 18 doped crystals with gaps under 1 eV in r²SCAN, it missed 76 measured coefficients by 24 μV/K in the median, and nine in ten by under 100."}, "notes": ["BoltzTraP2 interpolated the bands from 138 k-points that symmetry leaves distinct, and misses further points near the edges by about 1 meV.", "Each mass is that of one parabolic band with as many holes and the same conductivity or Seebeck coefficient. Those are of the holes alone, and count the undoped crystal's own among them.", "The values without an axis are for grains of all orientations side by side.", "While one sign of carrier conducts, the coefficient depends on how the relaxation time changes with energy, and not on its length. The second set of values has scattering in proportion to the density of states, which in doped crystals missed measurements by more, nearly always falling short, and sometimes had the wrong sign.", "Doping only moves the Fermi level in the static crystal's bands, which is crude at 10²¹ per cm³. Phonon drag and polarons are left out, and whether the crystal can be so doped or so heated isn't calculated.", "The remaining notes are on the crystal's structure and ground state.", "r²SCAN puts Cu's and Ag's filled d levels too high, so such a compound's gap is typically 0.6 to 1.1 eV too narrow, and can close."], "caution": "Some of these results are doubtful; see the notes after them.", "values": {"net_doping_per_cm3": [1e+18, 1e+19, 1e+20, 1e+21], "seebeck_coefficient_microvolt_per_K": {"300 K": [599, 404, 229, 91], "600 K": [724, 526, 331, 155], "900 K": [458, 574, 381, 192]}, "seebeck_coefficient_with_scattering_by_density_of_states_microvolt_per_K": {"300 K": [451, 261, 113, 37], "600 K": [595, 410, 223, 83], "900 K": [-564, 284, 294, 128]}, "seebeck_coefficient_by_axis_microvolt_per_K": {"a": {"300 K": [617, 423, 247, 96], "600 K": [734, 536, 341, 158], "900 K": [476, 579, 385, 192]}, "c": {"300 K": [568, 372, 194, 77], "600 K": [696, 499, 306, 145], "900 K": [410, 562, 370, 189]}}, "conductivity_over_relaxation_time_1e18_per_ohm_m_s": {"300 K": [0.025, 0.25, 2.4, 20], "600 K": [0.02, 0.2, 2.0, 17], "900 K": [0.022, 0.16, 1.6, 15]}, "conductivity_over_relaxation_time_by_axis_1e18_per_ohm_m_s": {"a": {"300 K": [0.024, 0.23, 2.4, 23], "600 K": [0.021, 0.21, 2.1, 20], "900 K": [0.024, 0.18, 1.8, 17]}, "c": {"300 K": [0.028, 0.27, 2.4, 14], "600 K": [0.017, 0.17, 1.6, 13], "900 K": [0.017, 0.13, 1.2, 11]}}, "undoped_seebeck_coefficient_microvolt_per_K": {"600 K": -581, "900 K": -393}, "undoped_seebeck_coefficient_with_scattering_by_density_of_states_microvolt_per_K": {"600 K": -763, "900 K": -490}, "undoped_seebeck_coefficient_by_axis_microvolt_per_K": {"a": {"600 K": -575, "900 K": -383}, "c": {"600 K": -596, "900 K": -417}}, "undoped_conductivity_over_relaxation_time_1e18_per_ohm_m_s": {"600 K": 0.00069, "900 K": 0.028}, "undoped_conductivity_over_relaxation_time_by_axis_1e18_per_ohm_m_s": {"a": {"600 K": 0.00072, "900 K": 0.03}, "c": {"600 K": 0.00061, "900 K": 0.025}}, "undoped_carriers_of_each_sign_per_cm3": {"600 K": 4200000000000000.0, "900 K": 1.9e+17}, "fermi_level_below_the_valence_band_top_eV": {"300 K": [-0.09, -0.03, 0.03, 0.14], "600 K": [-0.28, -0.16, -0.04, 0.11], "900 K": [-0.49, -0.31, -0.13, 0.07]}, "conductivity_mass_in_electron_masses": {"300 K": [1.1, 1.1, 1.2, 1.4], "600 K": [1.4, 1.4, 1.4, 1.6], "900 K": [1.7, 1.7, 1.7, 1.9]}, "seebeck_mass_in_electron_masses": {"300 K": [2.3, 2.3, 2.6, 3.2], "600 K": [3.0, 3.0, 3.0, 3.2], "900 K": [3.0, 3.0, 3.0, 3.0]}, "highest_power_factor_over_relaxation_time_1e10_W_per_m_K2_s": {"300 K": 18, "600 K": 41, "900 K": 54}, "doping_at_that_power_factor_per_cm3": {"300 K": 5e+20, "600 K": 1e+21, "900 K": 1e+21}, "seebeck_coefficient_at_that_power_factor_microvolt_per_K": {"300 K": 126, "600 K": 157, "900 K": 192}, "gap_of_these_bands_eV": 0.93}, "structure": {"cell": {"a": 5.607, "c": 11.712}, "sites": [["Ag", "4d", 0, 0.5, 0.25], ["Cd", "2a", 0, 0, 0], ["Ge", "2b", 0, 0, 0.5], ["S", "8i", 0.2248, 0.2248, 0.3848]], "relaxed_in": "r²SCAN", "starting_structure": "a calculated one from the Alexandria database"}, "ground_state": {"method": "r²SCAN", "program": "dft", "energy_above_hull_meV_per_atom": 15, "magnetic_order": "none"}, "notes_on_the_results": {"notes": ["The undoped crystal's own electrons and holes change the coefficient by 10 μV/K or more up to 10¹⁸ per cm³ at 900 K, and the second set's often at heavier doping and lower temperature too. Those values hang on the gap, and on giving electrons and holes the same relaxation time. r²SCAN usually makes a gap too narrow. HSE06 gives these bands a gap of 1.63 eV.", "The bands have a gap of 0.93 eV, against a gap of 0.96 eV without spin–orbit coupling.", "Within 0.3 eV of their top, the valence bands have maxima at Γ (one valley), at Γ (one valley, 0.04 eV lower) and at the zone-boundary point k = (0.5, 0.5, 0) (one valley, 0.08 eV lower). Here k is in the reciprocal axes of the conventional cell. Valleys with a barrier of under 15 meV between them count as one.", "The undoped values hang on the gap, and the coefficient above all on the assumption that electrons and holes have the same relaxation time. At 600 K they hold only for a perfect crystal, since a real one's defects can outnumber so few carriers. At 600 K the coefficient can be tens of μV/K off, since the sums count no state over 18 kT from the Fermi level. At 300 K the gap is too wide for the sums to give them.", "The highest power factor is sought among the dopings of 10¹⁷ to 10²¹ per cm³ that give the coefficient the carriers' own sign, and leave the Fermi level within 0.5 eV of the gap. At 900 K it is still rising at one of those limits.", "The remaining notes are on the crystal's structure and ground state.", "The crystal lies 15 meV per atom above another structure of this formula, one from the Materials Project in space group Pna2_1."]}, "run_times": {"this_property": ["r²SCAN+SOC single point with band energies, 3 runs (8 atoms, 5×5×5 k-mesh): from 13 s (bands at 27 k-points) to 22 s (bands at 101 k-points) on 16 vCPUs (AMD EPYC), summing to 49 s.", "r²SCAN+SOC single point with band energies (8 atoms, 5×5×5 k-mesh, bands at 3 k-points): 21 s on 4 vCPUs (AMD EPYC).", "BoltzTraP2, band interpolation and Boltzmann transport (8 atoms, 10 bands, 138 irreducible k-points): 11 s on 4 vCPUs (AMD EPYC).", "BoltzTraP2, band interpolation and search for valleys (8 atoms, 10 bands, 138 irreducible k-points): 11 s on 4 vCPUs (AMD EPYC).", "Together these used 16 vCPU-minutes."]}}